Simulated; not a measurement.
{"formula": "Au4Zn3", "space_group": "R-3m", "property": "optical response and colour of a metal", "method": {"name": "r²SCAN", "program": "dft", "known_error": "In our tests on 21 metals, its reflectance near 633 nm missed the measured one by 4 percentage points in the median, but by 19 to 28 in copper, TiN and AuAl₂, and in an earlier test by 38 in VN."}, "notes": ["The spectrum is that of independent particles, without local fields or spin–orbit coupling. The free electrons' damping isn't calculated, but taken as 0.1 eV. The transitions between bands are smeared by 0.1 eV, and their lifetimes, which would smooth peaks and dips, are left out.", "A reflectance is a flat surface's at normal incidence, and the colour is that of its mirror reflection in daylight. They and ε are means over polarisations. The film is free-standing and has that mean ε, and the sunlight is AM1.5G. The sphere is far smaller than the wavelength, and a value for a range is a mean over photon energy. The dip is the lowest clear local minimum from 390 to 750 nm, and its place is only rough.", "r²SCAN puts the filled d bands of Au too high, so any transitions from them begin too low, in a true metal by some tenths of an eV.", "The lowest plasmon is taken as the first energy at which ε₁ rises through zero with an ε₂ under 2, or under 5 if that zero is sharp."], "caution": "The crystal's structure or ground state is in some doubt; see the notes after the results.", "values": {"unscreened_plasma_energy_of_free_electrons_eV": 8.23, "least_unscreened_plasma_energy_over_polarisations_eV": 7.58, "polarisation_of_plasmon_and_onset": "across c", "lowest_plasmon_eV": null, "interband_onset_eV": null, "reflectance_percent": {"450 nm": 71, "550 nm": 78, "633 nm": 88, "650 nm": 89}, "permittivity_at_633_nm": {"ε1": -20, "ε2": 6.6}, "dip_in_reflectance": {"wavelength_nm": 480, "reflectance_percent": 67}, "interband_ε2": {"0.5 eV": 96, "0.75 eV": 77, "1 eV": 42, "1.25 eV": 20, "1.5 eV": 11, "2 eV": 5.6, "3 eV": 5.4, "5 eV": 3.8}, "plasmonic_quality_−ε1/ε2_at_633_nm": 3.1, "colour_CIELAB": {"L*": 91, "a*": 5, "b*": 7, "C*": 8}, "sunlight_absorbed_by_an_opaque_piece_percent": 15, "daylight_through_a_10_nm_film_percent": 37, "width_of_hyperbolic_range_eV": 0.0, "absorption_of_a_small_sphere_in_water_um2_per_um3": {"400 to 700 nm": 17, "700 to 1350 nm": 1.1}, "mean_interband_ε2_from_800_to_2500_nm": 45}, "structure": {"cell": {"a": 4.385, "c": 21.224}, "sites": [["Au", "6c", 0, 0, 0.1266], ["Au", "6c", 0, 0, 0.3801], ["Zn", "3a", 0, 0, 0], ["Zn", "6c", 0, 0, 0.2488]], "relaxed_in": "r²SCAN", "starting_structure": "a calculated one from the Alexandria database"}, "ground_state": {"method": "r²SCAN", "program": "dft", "energy_above_hull_meV_per_atom": 42, "magnetic_order": "none"}, "notes_on_the_results": {"notes": ["The free electrons' plasma energy is 8.23 eV (8.5 across c and 7.6 along c). The plasmon is given for light polarised across c, where the crystal conducts best. That polarisation's ε₁ first rises through zero at 7.15 eV, but with an ε₂ of 3.1 that is too damped to count as a plasmon. With such a loss a zero counts only if its width is under a fifth of its energy, and this one's width is more than that energy. That polarisation has no plasmon up to 23 eV.", "Up to 8 eV, the mean ε₂ of the transitions between bands has local peaks of 100 at 0.5 eV and 8.8 at 2.6 eV. For light polarised across c, the ε₂ of the transitions between bands is already over 1 at 0.3 eV, the lowest energy that is looked at, so no onset is given.", "The absorption of a small sphere of it in water has no strong, clear peak between 0.5 and 5 eV, but rises to 101 μm² per μm³ by 5 eV. The sphere's plasmon needs ε₁ near −3.5 and a small ε₂.", "From 7.01 eV to 7.15 eV, ε₁ is negative for one polarisation and positive for another. But to count as hyperbolic it has to be larger in size than ε₂ in both, and no such range is 0.05 eV wide. Within that stretch it comes nearest at 7.08 eV, where ε is −0.05 + 3.1i across c and 0.04 + 3.0i along c.", "The remaining notes are on the crystal's structure and ground state.", "Another structure of this formula, one from Alexandria in space group R-3, lies 27 meV per atom below the crystal."]}, "run_times": {"this_property": ["r²SCAN single point with independent-particle optics (7 atoms, 500 k-points, 94 bands, k·p interpolation between the k-points): 74 s on 4 vCPUs (Intel Xeon)."]}}